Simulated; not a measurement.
{"formula": "Ag2Sn3Se4", "space_group": "C2/m", "property": "surface energy and band edges", "of": {"face": "(1 1 0)", "termination": "half a plane of Sn, with Se at 0.25 Å beneath it as cut"}, "method": {"name": "r²SCAN+rVV10 on a slab, with HSE06 for the band edges that are marked so", "program": "dft", "known_error": "In our tests on ten faces, ionisation energies were on average 0.4 eV off in HSE06 and 0.8 in r²SCAN, and up to 1.1 and 1.7 too low (MgO), and seven faces' affinities 0.3 and 0.4 eV off on average, and up to 0.9 and 1.2; the surface energy is untested."}, "notes": ["The cut leaves half of one plane on each side, and a face that ends in a whole plane can have very different values.", "The cut breaks 12.6 Sn–Se (2.99 to 3.02 Å) and 3.6 Ag–Se (2.70 Å) bonds per nm², besides 3.6 Ag–Sn (3.57 Å) and 1.8 Ag–Ag (2.84 Å) contacts, for the two new faces together.", "The slab is bare and stoichiometric. A learned potential (PET-OMat) chose its cut and starting positions, from which r²SCAN+rVV10 relaxed it, with its middle held. A reconstruction may have been missed.", "The values leave out spin–orbit coupling.", "The remaining notes are on the crystal's structure and ground state.", "r²SCAN+rVV10 puts Cu's and Ag's filled d levels too high, so such a compound's gap is typically 0.6 to 1.1 eV too narrow, and can close."], "caution": "Some of these results are doubtful; see the notes after them.", "values": {"surface_energy_J_per_m2": 0.45, "ionisation_energy_eV": 4.94, "electron_affinity_eV": 4.59, "ionisation_energy_hse06_eV": 5.01, "electron_affinity_hse06_eV": 4.47, "gap_at_face_eV": 0.35, "tensile_surface_stress_averaged_over_directions_N_per_m": 0.0, "outer_atoms_move_out_from_slab_middle_A": {"Sn": -0.2}}, "structure": {"cell": {"a": 13.814, "b": 4.287, "c": 9.488, "beta": 127.76}, "sites": [["Ag", "4i", 0.3123, 0, 0.6225], ["Sn", "2a", 0, 0, 0], ["Sn", "4i", 0.3775, 0, 0.2548], ["Se", "4i", 0.0627, 0, 0.3623], ["Se", "4i", 0.317, 0, 0.9146]], "relaxed_in": "r²SCAN+rVV10", "starting_structure": "a calculated one from the Alexandria database", "slab": {"atoms": 90, "thickness_A": 20.0, "surface_cell": {"a": 7.88, "b": 14.46, "gamma": 77.7}}}, "ground_state": {"method": "r²SCAN+rVV10", "program": "dft", "energy_above_hull_meV_per_atom": 73, "magnetic_order": "none"}, "notes_on_the_results": {"notes": ["Relaxing moves Ag atoms by up to 2.0 Å, so the values are of a face that has rearranged, and may no longer end as it was cut.", "The surface stress isn't converged with thickness: a thinner slab gives -0.3 N/m.", "Another cut of this face gives 0.39 J/m²."]}, "run_times": {"this_property": ["The learned potential PET-OMat, first guess at the structure, which DFT may not use (9 atoms): 9 s on 4 vCPUs (AMD EPYC).", "The learned potential PET-OMat, screening and relaxations of candidate slabs, 3 runs (at most 128 atoms): from 42 s (1 face) to 8.3 min (15 faces) on 16 vCPUs (AMD EPYC), summing to 11 min.", "r²SCAN+rVV10 relaxation in a fixed cell, 7 runs (cell with vacuum): from 38 s (18 atoms, 36 k-points, 8 steps) to 5.9 min (90 atoms, 6 k-points, 8 steps) on 16 vCPUs (Intel Xeon), summing to 18 min.", "r²SCAN+rVV10 single point, 11 runs: from 12 s (18 atoms, 28 k-points, cell with vacuum) to 3.7 min (90 atoms, 8 k-points, cell with vacuum) on 16 vCPUs (Intel Xeon), summing to 11 min.", "r²SCAN+rVV10 single point, 3 runs: from 36 s (9 atoms, 140 k-points) to 37 s (9 atoms, 144 k-points) on 4 vCPUs (Intel Xeon), summing to 1.8 min.", "r²SCAN+rVV10 single point with band energies, 3 runs (cell with vacuum): from 60 s (27 atoms, 28 k-points, bands at 32 k-points) to 5.5 min (90 atoms, 8 k-points, bands at 17 k-points) on 16 vCPUs (Intel Xeon), summing to 8.1 min.", "r²SCAN+rVV10 single point with band energies (9 atoms, 81 k-points, bands at 1 k-point): 16 s on 4 vCPUs (Intel Xeon).", "HSE06 single point with band energies (9 atoms, 81 k-points, bands at 8 k-points): 45 s on 16 vCPUs (Intel Xeon).", "HSE06 single point (9 atoms, 81 k-points): 1.8 min on 16 vCPUs (AMD EPYC).", "HSE06 single point, 3 runs (cell with vacuum): from 36 s (18 atoms, 16 k-points) to 20 min (54 atoms, 6 k-points) on 16 vCPUs, summing to 26 min.", "Together these used 21 vCPU-hours.", "These runs were for 4 cuts of its faces together."]}}